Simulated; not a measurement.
{"formula": "Pr2Rh3Ge", "space_group": "R-3m", "property": "orbital make-up of the electronic states", "method": {"name": "r²SCAN, with Löwdin's projections of the states", "program": "our DFT code", "known_error": "In our tests on 61 crystals, our DFT code and VASP agreed within 0.05 eV on a centre and 1 point on a share nine times in ten, but another choice of orbitals often changes a share by 10 to 60% of itself, and typically moves a centre by 0.1 eV, or by 0.3 for an early metal's d and 0.7 for a metal's p."}, "notes": ["Our DFT code projects the states on free atoms' orbitals, made orthogonal by Löwdin's method, and our own script averages over energy, so counts and shares are approximate.", "A shell's centre is the mean energy of the middle 80% of its filled states, over all its element's atoms, and its marks are the means around their 10% and 90% points. Its count includes its share of the bonds, so a formally empty shell has one too.", "Energies are from the Fermi level, and states are counted down to −12 eV, or −17 for Pr 5d, Ge 4s and Ge 4p. A shell may have gaps between its marks, so its centre is a mean and needn't be a level. Weight in a distant band can pull a mark far out, and the centre too.", "Densities of states are of both spins, and are converged to about 5%, except beside narrow peaks and in dips. Those at the Fermi level are averaged over about 0.1 eV, so beside a steep edge they take in its tail.", "The rest of the states lies in shells that aren't named, such as most elements' outer s, or in no orbital, as between the atoms. Most metals' empty p shells aren't projected on, so their neighbours' counts and shares take in part of that weight.", "The d shell of Pr is wide enough to take in part of the neighbours' states, so its weight in the filled states and at the Fermi level can be too high.", "The remaining notes are on the crystal's structure and ground state.", "Pr is calculated as trivalent, with its 4f electrons held in the core, so their moment and levels are left out. Its PAW file is pslibrary's, regenerated with an added f projector that was set by agreement with VASP."], "values": {"filled_shells": {"Pr 5d": {"electrons_per_atom": 2.2, "centre_eV": -2.73, "lower_mark_eV": -5.0, "upper_mark_eV": -0.6}, "Rh 4d": {"electrons_per_atom": 8.4, "centre_eV": -2.51, "lower_mark_eV": -4.1, "upper_mark_eV": -1.1}, "Ge 4s": {"electrons_per_atom": 1.3, "centre_eV": -9.5, "lower_mark_eV": -10.0, "upper_mark_eV": -6.6}, "Ge 4p": {"electrons_per_atom": 2.8, "centre_eV": -3.55, "lower_mark_eV": -5.2, "upper_mark_eV": -0.9}}, "states_at_the_fermi_level_per_eV_per_atom": 0.52, "mean_states_per_eV_per_atom_in_ranges_from_the_fermi_level": {"−1.5 to 0 eV": 0.82, "−0.3 to 0 eV": 0.51, "0 to 0.3 eV": 0.51, "0 to 1.5 eV": 0.62}, "shares_at_the_fermi_level_percent": {"Rh 4d": 39, "Pr 5d": 30, "Ge 4p": 13, "Ge 4s": 1, "the rest": 17}, "states_at_the_fermi_level_per_eV_per_atom_of_its_element": {"Pr 5d": 0.47, "Rh 4d": 0.4, "Ge 4s": 0.046, "Ge 4p": 0.39}}, "structure": {"cell": {"a": 5.687, "c": 12.066}, "sites": [["Pr", "6c", 0, 0, 0.3712], ["Rh", "9d", 0.5, 0, 0.5], ["Ge", "3a", 0, 0, 0]], "relaxed_in": "r²SCAN", "starting_structure": "a calculated one from the Materials Project"}, "ground_state": {"method": "r²SCAN", "program": "our DFT code", "energy_above_hull_meV_per_atom": 9, "magnetic_order_without_4f_moments": "none"}, "notes_on_the_results": {"notes": ["Within 1.5 eV of the Fermi level the density of states, per eV and atom and averaged over about 0.1 eV, is highest (1.82) at −1.35 eV. Within 1.5 eV of the Fermi level it is lowest (0.44) at +0.30 eV."]}, "run_times": {"this_property": ["Our DFT code, r²SCAN single point with density of states (6 atoms, 8×8×8 k-mesh, 15×15×15 k-mesh for the density of states): 12 s on 16 vCPUs (AMD EPYC)."]}}